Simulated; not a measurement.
{"formula": "Sr2GaGeAs", "space_group": "P2_1/m", "property": "relaxed structure and formation energy", "method": {"name": "r²SCAN+rVV10", "program": "dft"}, "notes": ["A learned potential took the relaxation's first steps, and DFT finished it. No distortion of lower symmetry was looked for, except any that an order of spins or orbitals brings, so the crystal may be unstable against one.", "The hull is built from a list of measured and predicted phases of these elements, in the same method. Most of those were relaxed by a learned potential and then loosely by DFT, which in a few left the potential's cell as it was.", "A label such as Sr1 counts that element's sites, in the structure's order.", "Our list of phases has no other structure of this formula, so none was compared."], "caution": "Some of these results are doubtful; see the notes after them.", "values": {"formation_energy_eV_per_atom": -0.85, "energy_above_hull_meV_per_atom": 88, "cohesive_energy_eV_per_atom": 3.66, "band_gap_eV": 0.0, "states_at_fermi_level_per_eV_per_atom": 0.014, "unenhanced_sommerfeld_coefficient_mJ_per_K2_per_mol_of_atoms": 0.03, "density_g_per_cm3": 4.49, "volume_Å3_per_atom": 29.04, "magnetic_order": "none", "dimensions_of_bonding": 3, "is_polar": false, "nearest_neighbours_Å": {"Ga–As": 2.37, "Ga–Ge": 2.52, "Sr–As": 2.98}, "neighbours": {"Sr1": "2 As at 3.02 Å, 1 Ga at 3.27 Å and 3 Ge (2 at 3.39 and 1 at 3.59 Å) [1 more Ge at 4.21 Å]", "Sr2": "3 As (1 at 2.98 and 2 at 3.06 Å), 1 Ga at 3.36 Å and 2 Ge at 3.46 Å [1 more Ge at 3.92 Å]", "Ga": "1 As at 2.37 Å and 2 Ge at 2.52 Å", "Ge": "2 Ga at 2.52 Å (115° apart) and 5 Sr (2 at 3.39, 2 at 3.46 and 1 at 3.59 Å) [1 more Sr at 3.92 Å]", "As": "1 Ga at 2.37 Å and 5 Sr (1 at 2.98, 2 at 3.02 and 2 at 3.06 Å) [AsGaSr₅ octahedron, angles 84 to 97°]"}, "lowest_mixture_of_other_formulas": [{"formula": "SrGaGe", "space_group": "P6_3/mmc", "share_of_atoms": 0.467, "formation_energy_eV_per_atom": -0.651, "structure_is_from": "the Materials Project"}, {"formula": "Sr3GaAs3", "space_group": "Pnma", "share_of_atoms": 0.311, "formation_energy_eV_per_atom": -1.228, "structure_is_from": "the Materials Project"}, {"formula": "Sr4As3", "space_group": "Pbam", "share_of_atoms": 0.156, "formation_energy_eV_per_atom": -1.366, "structure_is_from": "the Materials Project"}, {"formula": "SrGe2", "space_group": "P-3m1", "share_of_atoms": 0.067, "formation_energy_eV_per_atom": -0.594, "structure_is_from": "the Materials Project"}], "energy_above_that_mixture_meV_per_atom": 88}, "structure": {"cell": {"a": 7.561, "b": 4.265, "c": 9.433, "beta": 107.35}, "sites": [["Sr", "2e", 0.185, 0.25, 0.4066], ["Sr", "2e", 0.2354, 0.25, 0.9636], ["Ga", "2e", 0.4981, 0.25, 0.7321], ["Ge", "2e", 0.688, 0.25, 0.3013], ["As", "2e", 0.8257, 0.25, 0.8232]], "relaxed_in": "r²SCAN+rVV10", "before_relaxation": {"source": "a calculated one from the Alexandria database", "space_group": "P2_1/m", "cell": {"a": 7.644, "b": 4.317, "c": 9.539, "beta": 107.41}, "sites": [["Sr", "2e", 0.1846, 0.25, 0.4052], ["Sr", "2e", 0.2363, 0.25, 0.9658], ["Ga", "2e", 0.4965, 0.25, 0.7315], ["Ge", "2e", 0.6921, 0.25, 0.3017], ["As", "2e", 0.8268, 0.25, 0.8234]]}}, "notes_on_the_results": {"notes": ["The states at the Fermi level are averaged over about 0.1 eV. The mesh of k-points doesn't resolve so few, so they and the Sommerfeld coefficient are only rough.", "Through its 2 As, Sr1 shares an edge with 1 Sr, and corners with 6 Sr (Sr–As–Sr 90 to 170°). Through its 3 As, Sr2 shares edges with 3 Sr, and corners with 6 Sr (Sr–As–Sr 88 to 170°). That count leaves out Ga and Ge.", "The formation energy is relative to fcc Sr (ferromagnetic in r²SCAN+rVV10, unlike the real metal; the moments lower that metal by about 8 meV per Sr atom), α-Ga, diamond Ge and grey As.", "No moments survive from a start with parallel spins.", "Any gap is under 0.05 eV, as the valence and conduction bands touch or nearly do.", "Its bands, in r²SCAN+rVV10, touch or overlap only slightly, and that functional can close a real gap."], "on_the_method": {"known_error": "On compounds with a large volume per atom in our tests, it missed measured formation enthalpies by 0.06 eV per atom and volumes by 1.7% on average. Its competing phases and elements may have used any of our builds. Put on one zero, their energies agreed within 0.13 meV per atom in nine of ten, but about one magnetic run in fifty ended in another state."}}, "run_times": {"relaxation_and_ground_state": ["The learned potential PET-MAD, first guess at the structure, which DFT may not use (10 atoms): 15 s on 4 vCPUs (AMD EPYC).", "r²SCAN+rVV10 single point, 3 runs (10 atoms): from 7 s (48 k-points, light settings) to 15 s (48 k-points, spin-polarised, light settings) on 4 vCPUs (AMD EPYC), summing to 36 s.", "r²SCAN+rVV10 single point (10 atoms, 140 k-points): 9 s on 16 vCPUs (AMD EPYC).", "r²SCAN+rVV10 relaxation (10 atoms, 140 k-points, 6 steps): 16 s on 16 vCPUs (AMD EPYC).", "r²SCAN+rVV10 single point with band energies, 2 runs (10 atoms, 80 k-points): 7 s (bands at 25 k-points) and 14 s (bands at 142 k-points) on 16 vCPUs (AMD EPYC).", "r²SCAN+rVV10 single point with band energies, 2 runs (10 atoms, 80 k-points): 11 s (bands at 7 k-points) and 17 s (bands at 15 k-points) on 4 vCPUs (AMD EPYC).", "Together these used 18 vCPU-minutes."]}}